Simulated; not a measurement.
{"formula": "Mo2CrSi6", "space_group": "C222", "property": "refractive index and optical absorption", "method": {"name": "r²SCAN by independent particles, moved to HSE06's gap, without excitons, local fields, phonons or spin–orbit coupling", "program": "dft", "known_error": "In our tests on 54 crystals with direct gaps over 1.2 eV, it missed the refractive index measured below the gap by 3% on average, while Abbe numbers were about a quarter too high, and absorption near the edge was often only half the measured."}, "notes": ["The onsets share the error of HSE06's gap. In our tests on eight compounds of Cr, Fe, Co or Ni without moments, HSE06's gap was always wider than the measured one, by 0.5 to 2.3 eV, about as much as it lay above plain r²SCAN's.", "Coordinates of k are in the reciprocal axes of the conventional cell.", "The remaining notes are on the crystal's structure and ground state.", "r²SCAN puts the magnetic metals Cr, Fe and Co too low in energy beside many of their compounds, so one that has been made can seem unstable, most of all where that element is among its competing phases.", "In an intermetallic compound, boride, carbide or silicide of a transition metal, the gap in r²SCAN can be too wide as well as too narrow."], "values": {"refractive_index_at_long_wavelengths": 4.86, "electronic_permittivity": 23.7, "refractive_index_at_589_nm": 6.27, "refractive_index_at_589_nm_by_polarisation": {"along a": 6.69, "along b": 6.44, "along c": 5.7}, "birefringence_at_long_wavelengths": 0.259, "birefringence_at_589_nm": 0.99, "abbe_number": null, "onset_of_direct_absorption_at_1_per_μm_eV": 1.22, "onset_above_band_gap_eV": 0.65, "onset_of_direct_absorption_at_10_per_μm_eV": 1.51, "direct_absorption_at_589_nm_per_μm": 51, "efficiency_of_an_ideal_solar_cell_0.5_μm_thick_by_direct_absorption_percent": 11.1}, "structure": {"cell": {"a": 4.505, "b": 7.878, "c": 6.486}, "sites": [["Mo", "4k", 0.25, 0.25, 0.6684], ["Cr", "2a", 0, 0, 0], ["Si", "4g", 0, 0.3383, 0], ["Si", "8l", 0.2497, 0.0807, 0.3275]], "relaxed_in": "r²SCAN", "starting_structure": "a calculated one from the Alexandria database"}, "ground_state": {"method": "r²SCAN", "program": "dft", "energy_above_hull_meV_per_atom": 49, "magnetic_order": "none"}, "notes_on_the_results": {"notes": ["Every transition is moved up by 0.37 eV, which makes the least direct gap 0.86 eV, as in HSE06. The band gap in HSE06 is 0.57 eV, and without phonons nothing is absorbed between the two.", "The transition across r²SCAN's least direct gap, at the zone-boundary point k = (0, 1, 0.5), is weak: its Kane energy 2|p|²/m is 0.01 eV, as a mean over polarisations (0.03 along a, 0.00 along b and 0.00 along c). The first transition at that point whose mean Kane energy is 1 eV or more lies 1.24 eV higher.", "Direct absorption that is under 1 per μm, but can still matter in a thick piece, begins at the least direct gap of 0.86 eV.", "The polarisations' onsets lie close together: their spread, from where one reaches 1 per μm to where all do, is 0.07 eV.", "Up to 8 eV, the mean ε₂, smoothed by 0.1 eV, has peaks of 30 at 2.2 eV and 26 at 5.9 eV.", "Light of 589 nm lies above the direct gap, so the index there is the real part of a complex one, which we haven't tested and which can change fast with the wavelength. The mean index doesn't rise from 656 nm to 486, where it is 6.06 and 4.75, so it has no Abbe number.", "Sunlight (AM1.5G) offers 63.9 mA/cm² above the band gap of 0.57 eV, of which a film 500 nm thick on a mirror, with no reflection at its front, absorbs 41.4 by direct transitions. With only the radiative loss of a perfect absorber with that gap, a film's efficiency would be 11.1%."]}, "run_times": {"this_property": ["HSE06 single point with band energies, 2 runs (9 atoms, 180 k-points): 22 s (bands at 4 k-points) and 25 s (bands at 5 k-points) on 16 vCPUs (AMD EPYC).", "r²SCAN single point with independent-particle optics (9 atoms, 320 k-points, 160-point k-mesh for the optics, 75 bands, k·p interpolation between the k-points): 52 s on 4 vCPUs (AMD EPYC).", "r²SCAN single point with independent-particle optics (9 atoms, 320 k-points, 1 k-point for the optics, 26 empty bands): 22 s on 4 vCPUs (AMD EPYC).", "Together these used 17 vCPU-minutes."]}}